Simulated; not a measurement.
{"series": "Knocking the modifier's own atom off bare W(110), along the normal (1 in the cell, or 1.2 per nm²)", "what_changes": "the modifier, and with it the site", "about": "These values are gathered from the members' own records, and the series may have further members that aren't given here. A pair of members is compared in the methods that have both. The methods disagree on it if two put it in opposite orders, each by more than any stated margin, and it's otherwise too close to tell if one is within that margin. Signs are counted likewise. A percentage is null where the mean size is within the margin. Agreement between methods doesn't show that they're right.", "quantities": [{"quantity": "the least kick that takes it off, in eV", "methods_and_checks": ["Molecular dynamics in r²SCAN in VASP, on few k-points, with each threshold found to within 3%. Where surfaces are compared, each has one site, chosen for its few bonds to the host, and beside a foreign atom if any is. It needn't be the easiest site. A group's atoms all get the same velocity, and the threshold for a recoil of just one of them could be quite different. A sample was searched again in other functionals. Three thresholds in r²SCAN were checked against electron-beam damage. A threshold's largest part is the energy to free an atom, which was checked by 24 elements' cohesive energies, without zero-point or spin–orbit terms. In r²SCAN those are a mean of 0.36 eV (6%) off, and the differences between elements 0.51 eV (25%), of which 94% have the right sign. The three thresholds meet the marks that were set beforehand, but those differences miss theirs, of 20%, so a comparison between elemental solids is rough."], "members": [{"member": "added Cl: Cl from atom 60, with 3 bonds to W", "r²SCAN": 4.32}, {"member": "added F: F from atom 60, with 2 bonds to W", "note": "Its own record lists doubts.", "r²SCAN": 5.16}, {"member": "added H: H from atom 60, with 3 bonds to W", "r²SCAN": 3.19}, {"member": "added O: O from atom 60, with 3 bonds to W", "r²SCAN": 7.45}]}, {"quantity": "the frozen removal energy, in eV", "methods_and_checks": ["In VASP, on few k-points. The energy to take the kicked atoms far away with every atom frozen, theirs and the slab's, as single points on the r²SCAN structure. The slab and the free atoms are each neutral, and each the lowest that a few starting spins led to. The other methods start from r²SCAN's electronic states, and only rVV10 has long-range dispersion. Nothing relaxes, so it's more than a desorption energy. It can't be measured."], "members": [{"member": "added Cl: Cl from atom 60, with 3 bonds to W", "r²SCAN": 4.26, "r²SCAN+rVV10": 4.43, "PBEsol": 4.59, "RPBE": 3.73}, {"member": "added F: F from atom 60, with 2 bonds to W", "note": "Its own record lists doubts.", "r²SCAN": 5.11, "r²SCAN+rVV10": 5.18, "PBEsol": 5.45, "RPBE": 4.71}, {"member": "added H: H from atom 60, with 3 bonds to W", "r²SCAN": 3.16, "r²SCAN+rVV10": 3.2, "PBEsol": 3.22, "RPBE": 2.88}, {"member": "added O: O from atom 60, with 3 bonds to W", "r²SCAN": 7.34, "r²SCAN+rVV10": 7.44, "PBEsol": 7.91, "RPBE": 6.82}], "agreement": {"margin": 0.1, "all methods": {"on_each_member's_sign": {"agree": 4, "disagree": 0}, "on_each_pair's_order": {"agree": 6, "disagree": 0}}, "r²SCAN+rVV10 against r²SCAN": {"on_each_member's_sign": {"agree": 4, "disagree": 0}, "on_each_pair's_order": {"agree": 6, "disagree": 0}, "mean_difference": 0.095, "mean_absolute_difference_as_percent_of_the_mean_size": 1.9, "mean_absolute_difference_in_changes_between_members_as_percent_of_their_mean_size": 3.1}, "PBEsol against r²SCAN": {"on_each_member's_sign": {"agree": 4, "disagree": 0}, "on_each_pair's_order": {"agree": 6, "disagree": 0}, "mean_difference": 0.325, "mean_absolute_difference_as_percent_of_the_mean_size": 6.5, "mean_absolute_difference_in_changes_between_members_as_percent_of_their_mean_size": 11.5}, "RPBE against r²SCAN": {"on_each_member's_sign": {"agree": 4, "disagree": 0}, "on_each_pair's_order": {"agree": 6, "disagree": 0}, "mean_difference": -0.432, "mean_absolute_difference_as_percent_of_the_mean_size": 8.7, "mean_absolute_difference_in_changes_between_members_as_percent_of_their_mean_size": 6.5}}}]}